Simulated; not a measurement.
{"formula": "C20H10Cl2N2", "space_group": "C2/c", "property": "electric field gradients and quadrupole couplings", "method": {"name": "r²SCAN+rVV10", "program": "dft", "known_error": "In our tests on 74 crystals, 83 quadrupole couplings of various elements lay typically 10% from the measured ones, and within 25% four times in five, though small ones can be far off."}, "notes": ["The gradients are for atoms at rest. Vzz is the tensor's principal value of largest size. A coupling is the size of eQVzz/h, for the isotope's tabulated quadrupole moment Q (Stone, IAEA, INDC(NDS)-0833, 2021). A site's number counts its element's sites in the structure's order.", "Our tests had no ²H, and no ¹⁴N in a molecule. Where water or a CH₃, NH₃ or NH₄ group turns, a measured coupling is an average, and can be far smaller."], "caution": "Some of these results are doubtful; see the notes after them.", "structure": {"cell": {"a": 3.752, "b": 26.011, "c": 14.817, "beta": 95.67}, "sites": [["C", "8f", 0.0621, 0.1892, 0.2062], ["C", "8f", 0.0658, 0.0965, 0.2065], ["C", "8f", 0.0673, 0.0087, 0.2063], ["C", "8f", 0.0691, 0.0868, 0.7056], ["C", "8f", 0.1253, 0.1438, 0.1637], ["C", "8f", 0.1338, 0.0397, 0.6624], ["C", "8f", 0.1438, 0.1324, 0.6606], ["C", "8f", 0.1727, 0.4151, 0.4668], ["C", "8f", 0.2305, 0.3685, 0.424], ["C", "8f", 0.2389, 0.4605, 0.4233], ["H", "8f", 0.073, 0.4163, 0.533], ["H", "8f", 0.1063, 0.1692, 0.6924], ["H", "8f", 0.1761, 0.3324, 0.457], ["H", "8f", 0.1969, 0.4973, 0.4543], ["H", "8f", 0.2202, 0.1436, 0.097], ["N", "8f", 0.1329, 0.0522, 0.1644], ["Cl", "8f", 0.1394, 0.2464, 0.1525]], "relaxed_in": "r²SCAN+rVV10", "starting_structure": "a measured one from the Crystallography Open Database"}, "values": {"sites": {"C1": {"Vzz_1e21_V_per_m2": -2.95, "asymmetry": 0.85}, "C2": {"Vzz_1e21_V_per_m2": 2.37, "asymmetry": 0.6}, "C3": {"Vzz_1e21_V_per_m2": 2.93, "asymmetry": 0.44}, "C4": {"Vzz_1e21_V_per_m2": 2.71, "asymmetry": 0.28}, "C5": {"Vzz_1e21_V_per_m2": 2.32, "asymmetry": 0.06}, "C6": {"Vzz_1e21_V_per_m2": 2.34, "asymmetry": 0.42}, "C7": {"Vzz_1e21_V_per_m2": 2.79, "asymmetry": 0.14}, "C8": {"Vzz_1e21_V_per_m2": 3.08, "asymmetry": 0.1}, "C9": {"Vzz_1e21_V_per_m2": 3.05, "asymmetry": 0.21}, "C10": {"Vzz_1e21_V_per_m2": 3.25, "asymmetry": 0.17}, "H1": {"Vzz_1e21_V_per_m2": 2.85, "asymmetry": 0.07, "isotope": "2H", "quadrupole_coupling_size_MHz": 0.197, "highest_NQR_line_MHz": 0.151}, "H2": {"Vzz_1e21_V_per_m2": 2.9, "asymmetry": 0.08, "isotope": "2H", "quadrupole_coupling_size_MHz": 0.2, "highest_NQR_line_MHz": 0.154}, "H3": {"Vzz_1e21_V_per_m2": 2.87, "asymmetry": 0.06, "isotope": "2H", "quadrupole_coupling_size_MHz": 0.198, "highest_NQR_line_MHz": 0.152}, "H4": {"Vzz_1e21_V_per_m2": 2.88, "asymmetry": 0.04, "isotope": "2H", "quadrupole_coupling_size_MHz": 0.199, "highest_NQR_line_MHz": 0.151}, "H5": {"Vzz_1e21_V_per_m2": 2.88, "asymmetry": 0.06, "isotope": "2H", "quadrupole_coupling_size_MHz": 0.199, "highest_NQR_line_MHz": 0.152}, "N": {"Vzz_1e21_V_per_m2": -9.91, "asymmetry": 0.31, "isotope": "14N", "quadrupole_coupling_size_MHz": 4.9, "highest_NQR_line_MHz": 4.05}, "Cl": {"Vzz_1e21_V_per_m2": 36.2, "asymmetry": 0.14, "Vzz_axis": "towards a neighbouring C", "isotope": "35Cl", "quadrupole_coupling_size_MHz": 71.6, "highest_NQR_line_MHz": 35.9}}}, "ground_state": {"method": "r²SCAN+rVV10", "program": "dft", "energy_above_hull_meV_per_atom": 284, "magnetic_order": "none"}, "notes_on_the_results": {"notes": ["Among the atoms of Cl, Vzz lies along 2 different directions.", "By Löwdin's projections, Cl's p orbital along the axis of Vzz holds 1.26 electrons, and the two across it 1.93 each on average. These counts move charge from anions to cations, so they compare only between sites with like neighbours, and to about 0.03 electron. In our tests such counts followed large changes of a gradient, but not always those of about 10%.", "Where the asymmetry is near 1, Vzz's sign and axis say little.", "The remaining notes are on the crystal's structure and ground state.", "Its volume ends 6% smaller than in the measured structure from which it began. The calculation leaves out thermal and zero-point expansion.", "In our tests on crystals of molecules, so narrow a gap in r²SCAN+rVV10 was typically 25 to 40% narrower than HSE06's, which may itself be too narrow."]}, "run_times": {"this_property": ["r²SCAN+rVV10 single point with electric field gradients (68 atoms, 80 k-points): 39 s on 16 vCPUs (Intel Xeon).", "r²SCAN+rVV10 single point (68 atoms, 80 k-points): 34 s on 16 vCPUs (AMD EPYC).", "Together these used 19 vCPU-minutes."]}}